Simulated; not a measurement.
{"material": "amorphous SiO₂/largely crystalline HfO₂ with an oxide layer of 75% Sc and 25% Ag", "family": "dipole layers between amorphous silica and largely crystalline hafnia", "design": {"dopant": "Sc", "codopant": "Ag", "share": 25}, "added_cations_1e14_per_cm2": {"Ag": 1.81, "Sc": 5.44}, "method": "Learned potentials made this structure. NEP89 quenched the two films, and PET-MAD relaxed them, and then, with every mass set to 25 u, melted the middle of the stack at 5000 K, held it at 3200 K for 4.5 ps, cooled it to 1400 K in 9 ps and then to 100 K, and relaxed it. r²SCAN at 500 eV (PAW, Γ point, dipole correction) then relaxed it for up to 12 steps, towards 0.12 eV/Å. Atoms tagged 0 stayed where the potentials put them, and those tagged 2 moved as one body. The undoped stacks' and crystalline oxides' values were calculated beforehand in the DFT code, with the same PAW files. A threshold shift is the vacuum step of a blank, which is the same stack with a layer of HfO₂, less this stack's.", "check_against_measurements": "This method missed its check: for six elements, differences between mean shifts were 0.32 V off, where 0.25 was allowed and predicting no change gives 0.44. That supports a large change's direction, and not its size. The other quantities are unchecked. No measured shift was compared for Ag. Measured with Sc alone, in other stacks: −0.05 V for a whole film of its oxide, with fixed charge taken out (Adachi et al., ECS Transactions 11(4), 157, 2007).", "limits": "There is no silicon channel, gate metal or fixed charge, and the layer was put at the interface by hand. The potentials have no explicit long-range electrostatics. PET-MAD's energies favour large dipoles more than r²SCAN's do, so it probably exaggerates differences between layers. The slab's free faces can set its gap. The melt's height is fixed by an assumed volume for each oxide, which the added thickness mostly repeats.", "note": "This is one small glass. Its step scatters from glass to glass by 0.6 to 1.2 V, depending on the layer, so only the mean of many is a prediction. A state's shares are as the DFT code divides it among the atoms, and another division would give other shares.", "zero_of_the_shifts": "The blank only adds HfO₂ to HfO₂, which should shift nothing, yet its vacuum step lies 0.26 ± 0.05 V from that of the stack with no layer, for an unknown cause. So the zero of these shifts is unsure by about that much, and those from the blank were mostly more negative than the measured ones.", "threshold_shift_of_all_cells_V": {"mean": -0.388, "standard_error": 0.074, "cells": 125, "mean_from_the_stack_with_no_layer": -0.122}, "r2SCAN": {"vacuum_step_hafnia_less_silica_eV": -0.517, "slab_gap_eV": 3.692, "highest_filled_state_shares": {"O": 0.42, "Si": 0.0, "Hf": 0.03, "Sc": 0.01, "Ag": 0.54}, "lowest_empty_state_shares": {"O": 0.5, "Si": 0.07, "Hf": 0.06, "Sc": 0.08, "Ag": 0.3}, "threshold_shift_V": -1.008, "largest_force_left_eV_per_angstrom": 0.081, "dopants": {"Ag": {"effective_coordination_number": 2.78, "oxygen_bond_angstrom": 2.289, "share_of_its_oxygens_on_Si": 0.5, "share_of_its_oxygens_on_Hf": 0.67}, "Sc": {"effective_coordination_number": 4.84, "oxygen_bond_angstrom": 2.088, "share_of_its_oxygens_on_Si": 0.36, "share_of_its_oxygens_on_Hf": 0.73}}, "Si_O_Si_bridges": 42, "oxygens_on_one_Si": 12, "O_O_bonds": 0}, "structure_from_the_learned_potentials": {"cell_angstrom": [10.5, 10.5, 29.0], "elements": "O Si Si O O O Si O O O O Si O Si Si O Si Si O O O Si Si O O O O O O O O O Si O O O Si Si O O O Si O O O O Si O Si O Si O O O O Si O O Si Si O O Si Si O O Si O Si O O O Hf O O Hf O O Hf O O O Hf Hf Hf O O Hf O O Hf O O Hf O O O Hf O O O O O O Hf Hf O O O O O O O O O O O Hf Hf O O O O O O Hf Hf O O Hf O O Hf Hf Hf O O O O Hf O Hf Hf Hf Sc O O O Ag O O Sc Sc O Sc O Sc O Sc Ag O O", "tags": "110111100111101011111011101101111001010000000011000001100111110010010000122122112221122122111222111111122111211212221221112122122211222221111221111111111111111111", "positions_angstrom": [[1.252, 2.557, 10.062], [1.589, 7.92, 9.543], [0.545, 3.571, 9.038], [2.22, 3.112, 12.609], [10.431, 4.631, 10.106], [8.226, 1.594, 14.488], [4.385, 0.308, 14.702], [4.433, 6.752, 5.451], [5.133, 9.379, 5.946], [10.005, 10.144, 10.86], [4.854, 5.475, 9.681], [9.931, 6.047, 10.658], [3.66, 7.329, 15.828], [8.955, 9.348, 7.087], [4.731, 9.362, 12.174], [5.259, 4.156, 5.506], [8.799, 5.779, 13.379], [7.105, 8.032, 13.578], [9.938, 6.03, 12.257], [5.877, 1.604, 10.314], [6.957, 2.598, 12.415], [8.358, 6.497, 8.341], [1.011, 9.9, 11.534], [5.784, 10.317, 15.35], [10.293, 1.991, 12.462], [4.256, 7.725, 7.888], [8.532, 6.409, 9.941], [6.398, 7.652, 14.988], [6.817, 6.023, 8.264], [4.5, 0.263, 13.061], [3.77, 4.22, 15.46], [6.213, 8.847, 12.516], [5.863, 0.073, 9.675], [9.848, 2.943, 8.063], [9.446, 10.3, 8.301], [3.625, 8.329, 12.652], [4.066, 5.213, 5.885], [1.175, 2.209, 11.693], [5.896, 3.523, 7.917], [5.955, 1.586, 5.991], [10.474, 4.151, 5.774], [6.244, 3.152, 6.371], [1.408, 8.662, 8.124], [2.59, 8.597, 5.883], [10.284, 9.016, 6.162], [8.441, 7.936, 7.661], [7.174, 2.509, 10.793], [8.486, 1.712, 10.232], [6.064, 0.06, 6.605], [7.864, 3.404, 6.184], [1.165, 8.214, 6.591], [2.559, 4.74, 5.437], [1.379, 4.453, 7.94], [7.375, 9.966, 9.839], [0.244, 7.304, 10.101], [1.242, 4.994, 6.388], [0.971, 6.608, 6.42], [2.578, 6.654, 9.534], [7.59, 2.998, 13.89], [8.871, 0.158, 9.801], [4.796, 9.768, 10.581], [7.008, 3.987, 10.154], [9.262, 3.897, 6.849], [3.867, 6.323, 8.678], [1.983, 9.028, 10.606], [5.434, 0.229, 8.105], [4.122, 8.143, 6.29], [0.77, 9.374, 13.056], [6.134, 4.733, 8.978], [9.126, 5.378, 7.491], [7.634, 10.082, 6.448], [3.843, 5.244, 7.484], [2.358, 2.805, 14.63], [5.593, 7.775, 21.746], [5.592, 10.498, 21.553], [0.46, 7.607, 18.189], [9.092, 7.774, 21.745], [7.344, 5.288, 23.508], [2.24, 5.146, 19.419], [9.735, 10.293, 15.711], [9.095, 10.498, 21.553], [0.342, 2.848, 23.558], [9.093, 3.995, 23.134], [8.923, 0.282, 19.477], [5.175, 8.495, 16.422], [3.842, 5.289, 23.508], [9.091, 2.524, 21.745], [0.255, 2.778, 17.502], [3.842, 8.097, 23.56], [7.342, 2.847, 23.563], [7.693, 7.922, 18.606], [0.608, 6.52, 19.872], [7.373, 1.514, 19.949], [9.094, 9.244, 23.136], [0.343, 8.097, 23.559], [0.344, 0.039, 23.51], [1.229, 3.761, 15.983], [2.09, 0.328, 19.342], [1.754, 6.076, 17.685], [1.684, 1.217, 17.564], [7.135, 9.591, 19.509], [6.441, 4.673, 17.596], [1.736, 9.178, 18.355], [0.342, 5.289, 23.508], [2.093, 3.994, 23.134], [7.689, 0.627, 16.291], [3.846, 1.191, 19.857], [8.434, 8.942, 13.88], [7.342, 0.037, 23.51], [5.856, 7.232, 17.891], [6.221, 1.577, 17.434], [9.094, 5.248, 21.55], [1.017, 3.613, 19.053], [2.094, 10.497, 21.553], [5.593, 5.249, 21.552], [5.593, 2.524, 21.747], [4.053, 1.81, 15.169], [5.593, 3.995, 23.135], [7.342, 6.66, 22.034], [7.286, 6.435, 19.894], [4.734, 9.75, 17.975], [1.197, 1.197, 14.792], [2.093, 2.523, 21.745], [9.178, 3.962, 17.308], [3.843, 2.848, 23.561], [3.842, 1.408, 22.036], [5.653, 0.496, 19.183], [7.343, 8.096, 23.562], [2.092, 5.248, 21.551], [2.093, 9.244, 23.135], [0.304, 1.055, 19.905], [3.799, 6.478, 19.92], [0.342, 6.659, 22.034], [5.594, 9.245, 23.136], [0.341, 1.408, 22.035], [2.092, 7.775, 21.743], [3.843, 0.038, 23.511], [3.996, 4.32, 18.48], [7.492, 6.595, 12.868], [2.531, 5.703, 15.876], [1.774, 6.256, 14.214], [7.342, 1.409, 22.036], [3.842, 6.66, 22.034], [5.466, 5.63, 19.173], [2.32, 8.11, 14.076], [6.734, 3.584, 15.151], [1.899, 0.751, 11.626], [9.024, 6.9, 17.396], [4.179, 2.319, 11.727], [3.218, 9.784, 15.245], [9.077, 6.269, 14.892], [8.033, 5.138, 16.398], [9.949, 0.462, 13.812], [7.573, 9.203, 16.859], [9.178, 8.258, 15.65], [0.704, 8.208, 16.104], [5.235, 3.36, 16.675], [9.1, 1.284, 17.694], [1.318, 10.193, 16.262], [8.876, 4.303, 19.538], [8.638, 4.169, 13.524], [9.548, 8.911, 18.951]]}, "structure_after_r2SCAN": {"cell_angstrom": [10.5, 10.5, 29.0], "elements": "O Si Si O O O Si O O O O Si O Si Si O Si Si O O O Si Si O O O O O O O O O Si O O O Si Si O O O Si O O O O Si O Si O Si O O O O Si O O Si Si O O Si Si O O Si O Si O O O Hf O O Hf O O Hf O O O Hf Hf Hf O O Hf O O Hf O O Hf O O O Hf O O O O O O Hf Hf O O O O O O O O O O O Hf Hf O O O O O O Hf Hf O O Hf O O Hf Hf Hf O O O O Hf O Hf Hf Hf Sc O O O Ag O O Sc Sc O Sc O Sc O Sc Ag O O", "tags": "110111100111101011111011101101111001010000000011000001100111110010010000122122112221122122111222111111122111211212221221112122122211222221111221111111111111111111", "positions_angstrom": [[1.378, 2.543, 9.923], [1.532, 7.841, 9.491], [0.545, 3.571, 9.038], [2.33, 3.147, 12.4], [10.392, 4.533, 10.173], [8.401, 1.9, 14.385], [4.477, 0.541, 14.513], [4.433, 6.752, 5.451], [5.133, 9.379, 5.946], [9.942, 10.098, 10.879], [4.854, 5.468, 9.68], [9.912, 6.016, 10.554], [3.755, 7.58, 15.827], [8.955, 9.348, 7.087], [4.689, 9.445, 12.108], [5.259, 4.156, 5.506], [8.915, 6.008, 13.244], [7.138, 8.21, 13.468], [10.062, 6.298, 12.124], [5.922, 1.592, 10.316], [7.026, 2.704, 12.368], [8.358, 6.497, 8.341], [0.944, 9.871, 11.558], [5.907, 10.614, 15.139], [10.377, 2.118, 12.27], [4.256, 7.725, 7.888], [8.457, 6.347, 9.96], [6.46, 7.858, 14.896], [6.817, 6.023, 8.264], [4.508, 0.408, 12.886], [4.003, 4.421, 15.174], [6.188, 8.952, 12.407], [5.855, 0.068, 9.665], [9.848, 2.943, 8.063], [9.446, 10.3, 8.301], [3.596, 8.452, 12.664], [4.066, 5.213, 5.885], [1.287, 2.201, 11.539], [5.896, 3.523, 7.917], [5.955, 1.586, 5.991], [10.474, 4.151, 5.774], [6.244, 3.152, 6.371], [1.408, 8.662, 8.124], [2.59, 8.597, 5.883], [10.284, 9.016, 6.162], [8.441, 7.936, 7.661], [7.217, 2.517, 10.759], [8.503, 1.693, 10.196], [6.064, 0.06, 6.605], [7.864, 3.404, 6.184], [1.165, 8.214, 6.591], [2.559, 4.74, 5.437], [1.379, 4.453, 7.94], [7.358, 9.944, 9.816], [0.15, 7.09, 9.627], [1.242, 4.994, 6.388], [0.971, 6.608, 6.42], [2.603, 6.648, 9.559], [7.738, 3.258, 13.743], [8.851, 0.132, 9.795], [4.725, 9.779, 10.496], [7.037, 3.981, 10.112], [9.262, 3.897, 6.849], [3.867, 6.323, 8.678], [1.761, 8.785, 10.732], [5.434, 0.229, 8.105], [4.122, 8.143, 6.29], [0.753, 9.518, 13.126], [6.134, 4.733, 8.978], [9.126, 5.378, 7.491], [7.634, 10.082, 6.448], [3.843, 5.244, 7.484], [2.495, 3.101, 14.453], [5.707, 8.264, 21.556], [5.706, 10.987, 21.363], [0.555, 8.021, 17.986], [9.206, 8.263, 21.555], [7.458, 5.777, 23.318], [2.3, 5.635, 19.248], [9.826, 10.568, 15.592], [9.209, 10.986, 21.364], [0.456, 3.336, 23.368], [9.206, 4.484, 22.945], [9.041, 0.712, 19.304], [5.243, 8.857, 16.264], [3.956, 5.778, 23.318], [9.204, 3.013, 21.555], [0.423, 3.114, 17.47], [3.956, 8.586, 23.37], [7.456, 3.336, 23.373], [7.8, 8.361, 18.422], [0.716, 6.999, 19.708], [7.486, 1.952, 19.752], [9.208, 9.733, 22.946], [0.457, 8.585, 23.369], [0.457, 0.528, 23.32], [1.473, 3.962, 15.95], [2.228, 0.71, 19.167], [1.661, 6.393, 17.5], [1.824, 1.551, 17.385], [7.262, 10.026, 19.332], [6.574, 4.981, 17.474], [1.859, 9.548, 18.192], [0.455, 5.778, 23.318], [2.207, 4.483, 22.944], [7.814, 0.938, 16.138], [3.96, 1.645, 19.655], [8.445, 9.16, 13.729], [7.456, 0.526, 23.32], [5.97, 7.612, 17.719], [6.335, 1.912, 17.23], [9.208, 5.737, 21.36], [1.254, 3.981, 18.971], [2.207, 10.986, 21.363], [5.707, 5.738, 21.362], [5.707, 3.012, 21.557], [4.128, 2.038, 14.945], [5.707, 4.484, 22.945], [7.456, 7.148, 21.844], [7.38, 6.881, 19.706], [4.86, 10.116, 17.843], [1.331, 1.469, 14.612], [2.207, 3.012, 21.555], [9.402, 4.376, 17.202], [3.957, 3.336, 23.371], [3.956, 1.897, 21.846], [5.765, 0.907, 19.018], [7.457, 8.585, 23.372], [2.206, 5.737, 21.362], [2.207, 9.733, 22.946], [0.432, 1.499, 19.678], [3.916, 6.892, 19.736], [0.456, 7.148, 21.844], [5.707, 9.734, 22.946], [0.455, 1.897, 21.845], [2.206, 8.264, 21.553], [3.956, 0.527, 23.321], [3.977, 4.984, 17.984], [7.573, 6.781, 12.774], [2.834, 5.827, 15.964], [1.958, 6.306, 14.314], [7.456, 1.898, 21.846], [3.956, 7.148, 21.844], [5.575, 6.066, 18.953], [2.348, 8.19, 14.17], [6.921, 3.91, 14.988], [1.888, 0.686, 11.472], [9.118, 7.287, 17.216], [4.257, 2.515, 11.528], [3.386, 10.005, 15.18], [9.214, 6.499, 14.747], [8.193, 5.531, 16.34], [10.073, 0.74, 13.715], [7.651, 9.517, 16.655], [9.29, 8.56, 15.446], [0.85, 8.548, 15.907], [5.439, 3.681, 16.428], [9.215, 1.658, 17.504], [1.456, 10.53, 16.094], [9.056, 4.83, 19.356], [8.778, 4.388, 13.257], [9.646, 9.343, 18.727]]}, "run_times": ["melt and quench of 2 cells with the learned potential PET-MAD, 64 runs (162 atoms): 1,986 to 4,595 s each on 4 vCPUs (AMD EPYC, Intel Xeon).", "r²SCAN relaxation, 125 runs (162 atoms): 136 to 668 s each on 16 vCPUs (AMD EPYC, Intel Xeon).", "HSE06 single point, 4 runs (162 atoms): 524 to 683 s each on 16 vCPUs (AMD EPYC)."]}